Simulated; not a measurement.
{"formula": "CuScSnS3", "space_group": "P2_1/m", "property": "orbital make-up of the electronic states", "method": {"name": "r²SCAN, with Löwdin's projections of the states", "program": "our DFT code", "known_error": "In our tests on 61 crystals, our DFT code and VASP agreed within 0.05 eV on a centre and 1 point on a share nine times in ten, but another choice of orbitals often changes a share by 10 to 60% of itself, and typically moves a centre by 0.1 eV, or by 0.3 for an early metal's d and 0.7 for a metal's p."}, "notes": ["Our DFT code projects the states on free atoms' orbitals, made orthogonal by Löwdin's method, and our own script averages over energy, so counts and shares are approximate.", "A shell's centre is the mean energy of the middle 80% of its filled states, over all its element's atoms, and its marks are the means around their 10% and 90% points. Its count includes its share of the bonds, so a formally empty shell has one too.", "Energies are from the valence-band top, and states are counted down to −12 eV, or −17 for Sc 3d, Sn 5s, Sn 5p and S 3p. A shell may have gaps between its marks, so its centre is a mean and needn't be a level. Weight in a distant band can pull a mark far out, and the centre too.", "The shares of the highest filled and the lowest empty state are means over any states that are degenerate with them. Those within 0.3 eV can differ, since a flatter band nearby can outweigh that state.", "The rest of the states lies in shells that aren't named, such as most elements' outer s, or in no orbital, as between the atoms. Most metals' empty p shells aren't projected on, so their neighbours' counts and shares take in part of that weight.", "The d shell of Sc is wide enough to take in part of the neighbours' states, so its weight in the filled states can be too high.", "These states are calculated without spin–orbit coupling, which would split Sn 5p.", "The remaining notes are on the crystal's structure and ground state.", "r²SCAN puts Cu's and Ag's filled d levels too high, so such a compound's gap is typically 0.6 to 1.1 eV too narrow, and can close."], "structure": {"cell": {"a": 3.849, "b": 9.764, "c": 6.662, "beta": 105.82}, "sites": [["Cu", "2e", 0.4496, 0.25, 0.9434], ["Sc", "2a", 0, 0, 0], ["Sn", "2e", 0.5986, 0.25, 0.5056], ["S", "2e", 0.0596, 0.25, 0.1491], ["S", "4f", 0.3795, 0.0578, 0.7375]], "relaxed_in": "r²SCAN", "starting_structure": "a calculated one from the Alexandria database"}, "values": {"filled_shells": {"Cu 3d": {"electrons_per_atom": 9.7, "centre_eV": -2.34, "lower_mark_eV": -4.1, "upper_mark_eV": -0.9}, "Sc 3d": {"electrons_per_atom": 1.7, "centre_eV": null, "lower_mark_eV": null, "upper_mark_eV": -1.1}, "Sn 5s": {"electrons_per_atom": 1.9, "centre_eV": -5.75, "lower_mark_eV": -9.2, "upper_mark_eV": -1.4}, "Sn 5p": {"electrons_per_atom": 1.6, "centre_eV": null, "lower_mark_eV": null, "upper_mark_eV": -1.3}, "S 3p": {"electrons_per_atom": 4.8, "centre_eV": -3.42, "lower_mark_eV": -5.7, "upper_mark_eV": -1.0}}, "shares_within_0.3_eV_of_the_valence_band_top_percent": {"S 3p": 51, "Cu 3d": 28, "Sn 5s": 9, "Sn 5p": 6, "Sc 3d": 3, "the rest": 3}, "shares_within_0.3_eV_of_the_conduction_band_bottom_percent": {"Sc 3d": 54, "Sn 5p": 26, "S 3p": 7, "Cu 3d": 3, "Sn 5s": 1, "the rest": 10}, "shares_of_the_highest_filled_state_percent": {"S 3p": 44, "Cu 3d": 28, "Sn 5s": 14, "Sn 5p": 11, "the rest": 3}, "shares_of_the_lowest_empty_state_percent": {"Sc 3d": 48, "Sn 5p": 33, "S 3p": 6, "Cu 3d": 2, "Sn 5s": 1, "the rest": 10}}, "ground_state": {"method": "r²SCAN", "program": "our DFT code", "energy_above_hull_meV_per_atom": 39, "magnetic_order": "none"}, "notes_on_the_results": {"notes": ["Part of Sc 3d lies far down, among the s bands, which pull its lower mark down to −9.9 eV, and can pull its centre too, which comes out at −3.34 eV, so neither is given as a value.", "Part of Sn 5p lies far down, among the s bands, which pull its lower mark down to −13.3 eV, and can pull its centre too, which comes out at −4.90 eV, so neither is given as a value."]}, "run_times": {"this_property": ["Our DFT code, r²SCAN single point with density of states (12 atoms, 84 k-points, 810-point k-mesh for the density of states): 22 s on 16 vCPUs (AMD EPYC)."]}}